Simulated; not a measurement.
{"formula": "Ba3Sr5Cu4Co4O24", "space_group": "Cm", "property": "magnetic ground state among collinear orders", "method": {"name": "r²SCAN+U (U = 2.3 eV on Co)", "program": "dft", "known_error": "On oxides and halides with a U in our tests, it told rightly whether a magnet has a net moment or is an antiferromagnet in 158 of 184, missed measured ordered moments by 0.3 μB on average, and gave an order to 10 of 11 that really have none. Its competing phases and elements may have used any of our builds. Put on one zero, their energies agreed within 0.13 meV per atom in nine of ten, but about one magnetic run in fifty ended in another state."}, "notes": ["The moments are spins alone, and a site's is that within a sphere whose radius is about 0.4 of its atom's shortest bond.", "A label such as Cu2 counts that element's sites, in the structure's order.", "Moments that are too large can reverse the polarisation's sign, as they do in iron."], "caution": "Some of these results are doubtful; see the notes after them.", "values": {"magnetic_order": "ferrimagnetic", "kind_of_order_is_decided_in_this_method": true, "net_moment_μB_per_formula_unit": 1.19, "magnetisation_T": 0.03, "site_moments_μB": {"Cu2": [0.0, -0.03], "Cu3": [0.26, -0.26], "Co1": [2.15, -2.15], "Co2": [2.53, -2.61], "Co3": [2.48, -2.48], "O1": 0.09, "O2": 0.04, "O3": [0.27, -0.27], "O4": [0.3, -0.3], "O5": [0.19, -0.06], "O6": [0.07, 0.03], "O7": [0.16, 0.0], "O8": [0.3, -0.25], "O9": [0.19, -0.11], "O10": [0.15, -0.03], "O11": [0.19, 0.02], "O12": [0.11, 0.04], "O13": [0.14, -0.14], "O14": [0.15, -0.11]}, "spin_polarisation_at_fermi_level_percent": -44, "list_of_orders": [{"order": "parallel spins on Co1, Co2 and Co3 with Cu3 opposed", "energy_meV_per_magnetic_atom": 0}, {"order": "spins opposed in none of the Co1–Co2 pairs at 3.77 Å, none of the Co2–Co3 pairs at 3.88 Å, all at 3.92 Å and none of the Co1–Co2 pairs at 3.99 Å", "energy_meV_per_magnetic_atom": 6.6}, {"order": "spins opposed in none of the Co1–Co2 pairs at 3.77 Å, none of the Co2–Co3 pairs at 3.88 Å, none at 3.92 Å and all of the Co1–Co2 pairs at 3.99 Å", "energy_meV_per_magnetic_atom": 6.9}, {"order": "the ground state's order (spins opposed in none of the Co1–Co2 pairs at 3.77 Å, all of the Co2–Co3 pairs at 3.88 Å, none at 3.92 Å and none of the Co1–Co2 pairs at 3.99 Å)", "energy_meV_per_magnetic_atom": 8.6}, {"order": "spins opposed in all of the Co1–Co2 pairs at 3.77 Å, all of the Co2–Co3 pairs at 3.88 Å, all at 3.92 Å and all of the Co1–Co2 pairs at 3.99 Å", "energy_meV_per_magnetic_atom": 99}]}, "structure": {"cell": {"a": 11.027, "b": 11.028, "c": 7.742, "beta": 89.98}, "sites": [["Ba", "2a", 0, 0, 0], ["Ba", "4b", 0.2484, 0.2485, 0.9998], ["Sr", "2a", 0.0031, 0, 0.4943], ["Sr", "2a", 0.4954, 0, 0.0011], ["Sr", "2a", 0.4936, 0, 0.4932], ["Sr", "4b", 0.2486, 0.2445, 0.4936], ["Cu", "2a", 0.2485, 0, 0.2485], ["Cu", "2a", 0.2489, 0, 0.7457], ["Cu", "4b", 0.4978, 0.25, 0.2505], ["Co", "2a", 0.7467, 0, 0.2463], ["Co", "2a", 0.7465, 0, 0.7219], ["Co", "4b", 0.4978, 0.2497, 0.7445], ["O", "2a", 0.2502, 0, 0.4957], ["O", "2a", 0.2548, 0, 0.9988], ["O", "2a", 0.7473, 0, 0.0243], ["O", "2a", 0.744, 0, 0.4804], ["O", "4b", 0.1174, 0.3755, 0.2546], ["O", "4b", 0.1238, 0.1256, 0.2594], ["O", "4b", 0.1253, 0.1235, 0.7373], ["O", "4b", 0.13, 0.3842, 0.7477], ["O", "4b", 0.3659, 0.3821, 0.7353], ["O", "4b", 0.3748, 0.3717, 0.2637], ["O", "4b", 0.375, 0.1202, 0.7407], ["O", "4b", 0.3758, 0.1222, 0.2549], ["O", "4b", 0.4975, 0.247, 0.9815], ["O", "4b", 0.4999, 0.2474, 0.5111]], "relaxed_in": "r²SCAN+U (U = 2.3 eV on Co)", "starting_structure": "a calculated one from the Materials Project"}, "ground_state": {"method": "r²SCAN+U", "program": "dft", "energy_above_hull_meV_per_atom": 138}, "notes_on_the_results": {"notes": ["By their coarse meshes of k-points, the list's energies can be several meV off.", "The polarisation is averaged over about 0.1 eV, and is negative since it favours the minority spin.", "Spins are parallel out to 3.68 Å, and opposed in all of the Co2–Co3 pairs at 3.89 Å and in none at 3.92 Å. The pairs that O bridges at over 140° are Co–O–Co at 3.68 to 4.06 Å (173 to 180°), 1/3 opposed; and Co–O–Cu at 3.82 to 3.92 Å (173 to 178°), 3/4 opposed.", "This is the lowest state found from 51 collinear starts. The list's distances and energies, per Co, are from rougher runs with fewer k-points, on the structure relaxed from parallel spins. With the two compared states relaxed and with the full k-points, this state lies 10.0 meV per Co below the state whose large Co spins are parallel. The list leaves out further states, from +19.8 up.", "In its magnetic order, a distortion shifts atoms by up to 0.02 Å, which is averaged out in the structure that is given. Before that averaging, half of Co3 has 6 O at 1.80 to 2.09 Å and half has 6 O at 1.81 to 2.09 Å; half of Co2 has 6 O (5 at 1.82 to 1.88 and 1 at 2.34 Å) and half has 6 O (5 at 1.82 to 1.87 and 1 at 2.34 Å).", "The electrons with a U may settle in several states, and this is the lowest that a search found in this cell.", "The crystal comes out as a metal with its U, which suits insulators: a U favours moments, and an order of charges or orbitals that would open a gap can be missed."]}}